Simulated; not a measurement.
{"title": "HF turning PH₂ into PH₃, on bare GaP(110) (after 2 HF)", "sort": "an anion's removal by an acid", "process": "chemical etching, by neutral molecules or atoms in a vacuum, with no ions, light or solvent", "equation": "*Ga + *PH₂ + HF(g) → *Ga–F + PH₃(g)", "notation": "A star marks an atom that is bound to the rest of the solid, a dot a dangling bond, and (g) one molecule or atom in the gas. A cation is written with every halogen that touches it, shared ones included, and without its other anions, so that isn't its valence.", "surface": "bare GaP(110). The surface had already been through *Ga + *P + HF(g) → *Ga–F + *P–H. Then came *Ga + *PH + HF(g) → *Ga–F + *PH–H. Each earlier step gave the lowest such product that a search found, whatever its barrier.", "molecules": ["HF, hydrogen fluoride"], "series": [{"series": "A molecule parts over two of the surface's atoms (the etchant: HF; the proton's relay: none; the earlier steps: 2 × HF on one anion; the atoms to which its halves are drawn: a cation and PH₂)", "what_changes": "the surface and its site", "here": "bare GaP(110); Ga and PH₂"}, {"series": "A molecule parts over two of the surface's atoms (the etchant: HX; the proton's relay: none; the surface: bare GaP(110); the earlier steps: 2 × HX on one P; the atoms to which its halves are drawn: Ga and PH₂)", "what_changes": "the halogen X", "here": "F"}], "method": {"slab": "The slab was cut from the bulk crystal, with 5 atomic layers and a bare, relaxed back. The lowest 2 are held. For this record DFT relaxed all but the 24 held atoms of the slab's 64 (Ga₃₀P₃₀H₂F₂), in a periodic cell of 11.53 by 10.87 Å at 90° (1.25 nm²) that is 25 Å high. The cell's sides and the held atoms' places were set beforehand, with our DFT code, another plane-wave PAW code.", "dft": "Plane-wave PAW DFT in VASP 6.6.1, with a cutoff of 500 eV, a 2×2 mesh of k-points shifted from Γ by 0.5 and 0.5 of a step, Gaussian smearing of 0.01 eV and a dipole correction. Each gas is one molecule in a box, at the same cutoff. The PAW datasets are VASP's F_GW_new, Ga_d, H_GW and P_h, whose projectors are applied in real space on slabs. Structures were converged on r²SCAN+rVV10's own forces, to 0.03 eV/Å unless a doubt says otherwise, by our optimiser, in which a learned potential only chooses the next point. Each energy is then a single point from a fresh start, with its total moment held at a whole number. Where a closed shell on a slab had orbitals that polarise easily, or a narrow gap, a start with opposed moments was tried too, and a triplet if that won, if the gap was narrow or, in r²SCAN+rVV10, if one atom had filled and empty levels close together. A molecule with a small gap was tried at other total moments. Other methods began from r²SCAN+rVV10's moments, and on a slab kept an open shell's total. The lowest state is given, and that search can miss a lower one. The values in HSE06-D3(BJ), rev-vdW-DF2 and RPBE are such single points on r²SCAN+rVV10's structures, and not those methods' own minima or saddles. RPBE has no dispersion term, so can put a state that dispersion binds, as it does a large adsorbed molecule, far too high. Short launches in RPBE start each run, seed its spins, and print the charges of r²SCAN+rVV10's orbitals, which they then hold still. Their energies and forces, of which VASP can warn, aren't used. HSE06's exact exchange is on VASP's coarser grid (PRECFOCK = Fast), which by an estimate puts about 1% of such cases off by 0.02 to 0.05 eV, or over 10% of a small value.", "search": "Paths were searched with the potential PET-MAD (PET-MAD-S 1.6, learned from r²SCAN without spin), with D3(BJ) added. From 2 choices of reacting atoms it relaxed 112 poses with the bonds half made, tried to climb from 16 of them to saddles, and drove the bonds from 10 other starts, and found 17 paths, repeats included. 3 of the lowest paths were then tried in DFT. The record gives one that runs downhill from the gas if there is one, and otherwise the lowest, preferring those without side reactions. A lower path, or another reaction altogether, may exist. Any barrier between the gas and the path's start wasn't searched for in DFT. Beside those counts, a second search from 39 new starts, with another learned potential, offered DFT one further path. The lowest product was also sought by a second search, from new starts.", "zero_point_terms": "They are harmonic, from the vibrations of 13 atoms at and around the reacting bonds, with all the others held. DFT's are from central differences of 0.03 Å, which soften the turning of an X–H, so that a free H₂'s or HF's reads up to about 200i cm⁻¹. "}, "known_errors": ["This sort of step hasn't been checked against measurements. Where 17 saddles from the same search were set against experiments, mostly for small molecules on silicon and metals, r²SCAN+rVV10's energy from the gas was off by 0.38 eV on average (70% of their mean size), and too low in 16. These checks, and any counts of repeated searches, are from calculations in our DFT code, another code. The quickest 26 of 28 steps that were searched afresh in both codes had the same sort of outcome, though in one a search found only a part of the path. Their r²SCAN+rVV10 barriers and other energies differed by a mean 0.018 eV (under 2%), and by at most 0.05 eV but for two reaction energies (0.13 and 0.28 eV), whose searches probably found different products. The other 2 weren't compared.", "In a random 44 steps with a whole barrier, a harder search from another seed moved that by a mean 0.04 eV (3%), and lowered no highest saddle by over 0.05 eV, but in two it found only a barrier 0.3 or 0.5 eV (5 or 48%) higher. Of eight with a partial or stray path, it lowered one by 1.05 eV (75% of those barriers' mean). Of 11 with no barrier, it gave a saddle in one. ", "Energies are electronic ones, extrapolated to no smearing, with no zero-point, thermal or entropy terms and no spin–orbit coupling. They hold for this slab and coverage, and the slab's size wasn't varied for this case.", "A surface that earlier steps prepared may not be in its lowest form. "], "doubts": ["Some of these results are doubtful; see the notes after them."], "reacting_bonds": {"mechanism_searched": "The molecule's F goes to Ga. Its H goes to PH₂, which leaves as PH₃.", "site_and_mechanism": "over two bonded atoms", "bonds_to_form": ["Ga49–F65", "P55–H66"], "bonds_to_break": ["F65–H66"], "bonds_free_to_break_or_stay": ["P55–Ga49", "P55–Ga51"]}, "outcome": "No saddle was found, and the barrier is unknown. The path that ran downhill began 0.26 eV above the reactants apart, and the way there wasn't calculated. Once what leaves is taken away, F65 moves by 1.4 Å and bonds to Ga51. No path with both motions was calculated, and one may rise higher.", "values": [{"quantity": "barrier", "definition": "No saddle was found, in r²SCAN+rVV10. The other methods didn't test that.", "eV": null}, {"quantity": "adsorption energy", "definition": "The energy of the adsorbed complex less that of the reactants apart. It's negative where the gas binds, before it reacts. Only places near the reacting sites were searched.", "eV": {"r²SCAN+rVV10": -0.71, "HSE06-D3(BJ)": -0.62, "rev-vdW-DF2": -0.6, "RPBE": -0.31}, "agreement": "The slab's 3 methods with dispersion agree on the sign, and span 0.11 eV, or 15% of r²SCAN+rVV10's value. RPBE, without dispersion, has the same sign as r²SCAN+rVV10.", "zero_point_term_to_add_eV": {"r²SCAN+rVV10": 0.04}}, {"quantity": "reaction energy", "definition": "The energy of the products apart less that of the reactants apart. It's negative where the step releases energy. The surface after was relaxed from this path's end, and may not be in its lowest form.", "eV": {"r²SCAN+rVV10": 0.39, "HSE06-D3(BJ)": 0.7, "rev-vdW-DF2": 0.36, "RPBE": 0.1}, "agreement": "The slab's 3 methods with dispersion agree on the sign, and span 0.34 eV, or 87% of r²SCAN+rVV10's value. RPBE, without dispersion, has the same sign as r²SCAN+rVV10.", "zero_point_term_to_add_eV": {"r²SCAN+rVV10": -0.06}}, {"quantity": "reaction energy to the lowest product found", "definition": "The same equation's energy, to the lowest product of a separate search over sites and conformers, which a learned potential proposed and DFT relaxed. No path to that product was calculated. This case's series take this value. Its route or site: over two bonded atoms. In it Ga49 is bonded to F61, P59 and P43; Ga51 is bonded to F65, F63, P57 and P45; F65 is bonded to Ga51.", "eV": {"r²SCAN+rVV10": 0.19, "HSE06-D3(BJ)": 0.39, "rev-vdW-DF2": 0.14, "RPBE": -0.24}, "agreement": "The slab's 3 methods with dispersion agree on the sign, and span 0.25 eV, or 132% of r²SCAN+rVV10's value. RPBE, without dispersion, has the opposite sign to r²SCAN+rVV10."}, {"quantity": "reaction energy before anything leaves", "definition": "The energy of the path's end less that of the reactants apart.", "eV": {"r²SCAN+rVV10": -0.73, "HSE06-D3(BJ)": -0.53, "rev-vdW-DF2": -0.56, "RPBE": -0.19}, "agreement": "The slab's 3 methods with dispersion agree on the sign, and span 0.20 eV, or 27% of r²SCAN+rVV10's value. RPBE, without dispersion, has the same sign as r²SCAN+rVV10.", "zero_point_term_to_add_eV": {"r²SCAN+rVV10": 0.07}}, {"quantity": "desorption energy of what leaves", "definition": "The energy of the products apart less that of the path's end. It includes the surface's relaxation afterwards, and no barrier to it was searched for. In r²SCAN+rVV10 its surface after the step lies 0.21 eV above the lowest product found, so a better way to the gas may need up to that much less.", "eV": {"r²SCAN+rVV10": 1.12, "HSE06-D3(BJ)": 1.23, "rev-vdW-DF2": 0.92, "RPBE": 0.29}, "agreement": "The slab's 3 methods with dispersion agree on the sign, and span 0.31 eV, or 28% of r²SCAN+rVV10's value. RPBE, without dispersion, has the same sign as r²SCAN+rVV10.", "zero_point_term_to_add_eV": {"r²SCAN+rVV10": -0.13}}], "notes": ["DFT's first path began at +0.26 eV from the reactants apart in r²SCAN+rVV10, had no saddle, and left the barrier unknown. It then tried the proposed paths that have saddles. That gave no path, so this record gives the first."], "states": {"about": "All of these are r²SCAN+rVV10's, unless a key names another method. An atom's number is its place in the cell, and a bonded neighbour is any atom within about 1.3 times the sum of the covalent radii, which at a saddle can be a mere contact. Energies count from the surface before the step, with any arriving gas far away. Stiff vibrations are the harmonic ones above 1300 cm⁻¹, of the atoms around the reacting bonds alone. A slab's gap and edges are those of the whole thin slab at its k-points, surface states and underside included, so they aren't the material's own. Those points omit Γ, so they can overstate even the slab's gap, and serve only to compare states. Where a molecule has no bound empty level, its LUMO is a state of its box. The dipole is the whole cell's, and is positive where its positive end is on top. Bader's charges are from VASP's smooth valence density, in basins that critic2 found, and in tests lay up to 0.23 e from those of our DFT code (about 6% of Si's, and 10% of H's). ", "in_order": [{"state": "the surface before the step", "is": "a minimum", "lengths_Å": {"P55–Ga49": 2.47, "P55–Ga51": 2.4}, "stiff_vibrations_per_cm": [2433, 2463], "bonded_neighbours_Å": {"Ga49": "F61 1.80, P59 2.35, P43 2.37, P55 2.47", "Ga51": "F63 2.05, P57 2.33, P45 2.34, P55 2.40", "P55": "H62 1.41, H64 1.41, Ga51 2.40, Ga49 2.47"}, "bader_charges_e": {"Ga49": 1.18, "Ga51": 1.03, "P55": 0.67}, "gap_eV": {"r²SCAN+rVV10": 1.86, "HSE06-D3(BJ)": 2.31}, "band_edges_from_the_vacuum_eV": {"r²SCAN+rVV10": {"highest_filled": -5.78, "lowest_empty": -3.92}, "HSE06-D3(BJ)": {"highest_filled": -6.04, "lowest_empty": -3.74}}, "dipole_e_Å": 0.04}, {"state": "the arriving gas", "is": "a molecule of HF", "lengths_Å": {"F65–H66": 0.92}, "stiff_vibrations_per_cm": [4055], "bonded_neighbours_Å": {"F65": "H66 0.92", "H66": "F65 0.92"}, "bader_charges_e": {"F65": -0.77, "H66": 0.77}, "homo_lumo_gap_eV": {"r²SCAN+rVV10": 9.72, "HSE06-D3(BJ)": 10.73}}, {"state": "the adsorbed complex", "is": "a minimum off the path, the lowest that was found with the gas whole, which may lie at another site", "energy_eV": -0.71, "lengths_Å": {"F65–H66": 0.98, "F65–Ga52": 2.26, "H66–P57": 2.12}, "stiff_vibrations_per_cm": [2432, 2464, 2767], "bonded_neighbours_Å": {"Ga52": "F65 2.26, P58 2.32, P46 2.33, P56 2.33", "P57": "Ga51 2.34, Ga53 2.36, Ga42 2.39", "F65": "H66 0.98, Ga52 2.26", "H66": "F65 0.98"}, "bader_charges_e": {"Ga52": 0.94, "P57": -0.86, "F65": -0.8, "H66": 0.71, "sum over the atoms from the gas": -0.1}, "gap_eV": {"r²SCAN+rVV10": 1.87, "HSE06-D3(BJ)": 2.32}, "dipole_e_Å": 0.03, "other_bonds_since_the_reactants": "Ga52–F65 formed"}, {"state": "the path's start", "is": "no minimum, but the point from which DFT's free relaxation began, as the potential's search placed it", "energy_eV": 0.26, "lengths_Å": {"Ga49–F65": 5.11, "P55–H66": 2.9, "F65–H66": 0.93, "P55–Ga49": 4.26, "P55–Ga51": 2.32}}, {"state": "the path's end", "is": "a minimum", "energy_eV": -0.73, "lengths_Å": {"Ga49–F65": 1.83, "P55–H66": 1.4, "F65–H66": 2.44, "P55–Ga49": 3.75, "P55–Ga51": 2.41}, "stiff_vibrations_per_cm": [2422, 2470, 2516], "bonded_neighbours_Å": {"Ga49": "F61 1.80, F65 1.83, P59 2.31, P43 2.40", "Ga51": "F63 1.94, P57 2.29, P45 2.31, P55 2.41", "P55": "H64 1.40, H66 1.40, H62 1.41, Ga51 2.41", "F65": "Ga49 1.83", "H66": "P55 1.40"}, "bader_charges_e": {"Ga49": 1.43, "Ga51": 1.09, "P55": 1.51, "F65": -0.76, "H66": -0.36}, "gap_eV": {"r²SCAN+rVV10": 1.91, "HSE06-D3(BJ)": 2.35}, "dipole_e_Å": 0.11}, {"state": "the surface after the step", "is": "a minimum", "lengths_Å": {"Ga49–F65": 2.2}, "bonded_neighbours_Å": {"Ga49": "F61 1.76, F65 2.20, P43 2.34, P59 2.40", "Ga51": "F65 1.91, F63 1.95, P45 2.34, P57 2.39", "F65": "Ga51 1.91, Ga49 2.20"}, "bader_charges_e": {"Ga49": 1.34, "Ga51": 1.31, "F65": -0.76}, "gap_eV": {"r²SCAN+rVV10": 1.87, "HSE06-D3(BJ)": 2.32}, "band_edges_from_the_vacuum_eV": {"r²SCAN+rVV10": {"highest_filled": -6.24, "lowest_empty": -4.37}, "HSE06-D3(BJ)": {"highest_filled": -6.5, "lowest_empty": -4.18}}, "dipole_e_Å": -0.28, "other_bonds_since_the_reactants": "Ga51–F65 formed"}, {"state": "the leaving gas", "is": "a molecule of PH₃", "lengths_Å": {"P55–H66": 1.42}, "stiff_vibrations_per_cm": [2390, 2399, 2399], "bonded_neighbours_Å": {"P55": "H64 1.42, H66 1.42, H62 1.42", "H66": "P55 1.42"}, "bader_charges_e": {"P55": 1.35, "H66": -0.45}, "homo_lumo_gap_eV": {"r²SCAN+rVV10": 6.76, "HSE06-D3(BJ)": 6.93}}]}, "structures": {"about": "Positions in Å of the reacting groups and the atoms that hold them, with the vacuum along +z. The minima and saddles are r²SCAN+rVV10's. The slab is periodic in its plane, so two bonded atoms may be printed a cell apart.", "the path's start": "P43 3.83 -1.38 11.93; P45 7.65 -1.29 12.05; Ga49 3.34 -0.07 13.76; Ga51 7.68 0.21 13.91; P55 6.92 -0.18 16.07; P57 9.56 1.61 14.08; P59 1.82 1.57 14.13; F61 4.20 -0.70 15.17; H62 6.52 -1.52 15.91; F63 6.10 1.44 13.24; H64 8.25 -0.49 16.47; F65 4.82 2.25 18.07; H66 5.33 1.53 17.78", "the path's end": "P43 3.83 -1.29 12.06; P45 7.66 -1.39 11.94; Ga49 3.40 -0.06 14.08; Ga51 7.76 0.21 13.61; P55 6.76 -0.62 15.64; P57 9.54 1.56 14.11; P59 1.77 1.57 14.15; F61 3.29 -1.42 15.25; H62 7.71 -1.45 16.27; F63 6.41 1.49 13.05; H64 6.58 0.37 16.62; F65 4.85 0.76 14.85; H66 5.60 -1.41 15.68"}, "notes_on_the_results": {"doubts": ["One of the potential's lowest adsorbed complexes reacted as DFT relaxed it, by this step or another, so there may be a way with no barrier."]}, "run_times": ["search for the lowest product with the learned potential PET-MAD and D3(BJ), 3 runs (62 to 66 atoms): 151 to 256 s each on 16 vCPUs (AMD EPYC).", "r²SCAN+rVV10 relaxation in VASP, with the learned potential PET-MAD choosing the steps (60 atoms): 1,284 s on 16 vCPUs (AMD EPYC).", "r²SCAN+rVV10 single point in VASP, after a rough start in RPBE, 16 runs (60 to 66 atoms): 394 to 1,097 s each on 32 vCPUs (AMD EPYC, Intel Xeon).", "r²SCAN+rVV10 relaxation of a molecule in VASP, with the learned potential PET-MAD choosing the steps, 5 runs (2 to 4 atoms): 74 to 216 s each on 8 vCPUs (AMD EPYC).", "r²SCAN+rVV10 single point of a molecule in VASP, after a rough start in RPBE, 4 runs (2 to 4 atoms): 78 to 115 s each on 8 vCPUs (AMD EPYC, Intel Xeon).", "r²SCAN+rVV10 relaxation in VASP, with the learned potential PET-MAD choosing the steps, 13 runs (62 to 66 atoms): 589 to 3,435 s each on 32 vCPUs (AMD EPYC, Intel Xeon).", "relaxations with the learned potential PET-MAD and D3(BJ), 2 runs (62 to 64 atoms): 71 to 145 s each on 8 vCPUs (AMD EPYC).", "search for the step's paths with the learned potential PET-MAD and D3(BJ) (66 atoms): 1,769 s on 16 vCPUs (AMD EPYC).", "starts for a second search with the learned potential PET-MAD and D3(BJ) (66 atoms): 257 s on 8 vCPUs (AMD EPYC).", "searches for saddles and their ends with a learned potential, and not DFT (66 atoms): 104 s on one shared H100.", "single points on a second search's paths with the learned potential PET-MAD and D3(BJ) (66 atoms): 67 s on 4 vCPUs (AMD EPYC).", "r²SCAN+rVV10 search for saddles and their ends in VASP, with the learned potential PET-MAD choosing the steps, 2 runs (66 atoms): 15,407 to 86,485 s each on 32 vCPUs (AMD EPYC).", "first guesses at the step's saddles with the learned potential PET-MAD and D3(BJ) (66 atoms): 225 s on 16 vCPUs (AMD EPYC).", "relaxations with a learned potential, and not DFT (62 atoms): 26 s on one shared H100.", "checks of the proposed structures with the learned potential PET-MAD and D3(BJ) (66 atoms): 39 s on 8 vCPUs (AMD EPYC).", "rev-vdW-DF2 single point in VASP, after a rough start in RPBE, 5 runs (62 to 66 atoms): 220 to 294 s each on 32 vCPUs (AMD EPYC, Intel Xeon).", "RPBE single point in VASP, after a rough start in RPBE, 5 runs (62 to 66 atoms): 182 to 266 s each on 32 vCPUs (AMD EPYC).", "HSE06-D3(BJ) single point in VASP, after a rough start in RPBE, 5 runs (62 to 66 atoms): 1,479 to 2,919 s each on 32 vCPUs (AMD EPYC).", "rev-vdW-DF2 single point of a molecule in VASP, after a rough start in RPBE, 2 runs (2 to 4 atoms): 34 to 41 s each on 8 vCPUs (AMD EPYC).", "RPBE single point of a molecule in VASP, after a rough start in RPBE, 2 runs (2 to 4 atoms): 20 to 21 s each on 8 vCPUs (AMD EPYC).", "HSE06-D3(BJ) single point of a molecule in VASP, after a rough start in RPBE, 2 runs (2 to 4 atoms): 30 s each on 8 vCPUs (AMD EPYC).", "r²SCAN+rVV10 force constants by finite differences in VASP, 5 runs (62 to 66 atoms): 7,853 to 13,385 s each on 32 vCPUs (AMD EPYC).", "r²SCAN+rVV10 force constants by finite differences in VASP, 2 runs (2 to 4 atoms): 263 to 669 s each on 8 vCPUs (AMD EPYC)."]}